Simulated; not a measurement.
{"formula": "Zr6MoBi2", "space_group": "P-62m", "property": "orbital make-up of the electronic states", "method": {"name": "r²SCAN, with Löwdin's projections of the states", "program": "our DFT code", "known_error": "In our tests on 61 crystals, our DFT code and VASP agreed within 0.05 eV on a centre and 1 point on a share nine times in ten, but another choice of orbitals often changes a share by 10 to 60% of itself, and typically moves a centre by 0.1 eV, or by 0.3 for an early metal's d and 0.7 for a metal's p."}, "notes": ["Our DFT code projects the states on free atoms' orbitals, made orthogonal by Löwdin's method, and our own script averages over energy, so counts and shares are approximate.", "A shell's centre is the mean energy of the middle 80% of its filled states, over all its element's atoms, and its marks are the means around their 10% and 90% points. Its count includes its share of the bonds, so a formally empty shell has one too.", "Energies are from the Fermi level, and states are counted down to −17 eV. A shell may have gaps between its marks, so its centre is a mean and needn't be a level. Weight in a distant band can pull a mark far out, and the centre too.", "Densities of states are of both spins, and are converged to about 5%, except beside narrow peaks and in dips. Those at the Fermi level are averaged over about 0.1 eV, so beside a steep edge they take in its tail.", "The rest of the states lies in shells that aren't named, such as most elements' outer s, or in no orbital, as between the atoms. Most metals' empty p shells aren't projected on, so their neighbours' counts and shares take in part of that weight.", "These states are calculated without spin–orbit coupling, which would split Bi 6p."], "structure": {"cell": {"a": 7.971, "c": 3.738}, "sites": [["Zr", "3f", 0.3962, 0, 0], ["Zr", "3g", 0.7566, 0, 0.5], ["Mo", "1a", 0, 0, 0], ["Bi", "2d", "1/3", "2/3", 0.5]], "relaxed_in": "r²SCAN", "starting_structure": "a calculated one from the Alexandria database"}, "values": {"filled_shells": {"Zr 4d": {"electrons_per_atom": 3.1, "centre_eV": -1.71, "lower_mark_eV": -3.9, "upper_mark_eV": -0.3}, "Mo 4d": {"electrons_per_atom": 5.4, "centre_eV": -2.09, "lower_mark_eV": -3.0, "upper_mark_eV": -0.9}, "Bi 6s": {"electrons_per_atom": 1.6, "centre_eV": -11.75, "lower_mark_eV": -12.3, "upper_mark_eV": -9.8}, "Bi 6p": {"electrons_per_atom": 3.6, "centre_eV": -3.51, "lower_mark_eV": -5.0, "upper_mark_eV": -1.5}}, "states_at_the_fermi_level_per_eV_per_atom": 0.59, "mean_states_per_eV_per_atom_in_ranges_from_the_fermi_level": {"−1.5 to 0 eV": 0.9, "−0.3 to 0 eV": 0.8, "0 to 0.3 eV": 0.78, "0 to 1.5 eV": 0.8}, "shares_at_the_fermi_level_percent": {"Zr 4d": 77, "Mo 4d": 9, "Bi 6p": 3, "the rest": 11}, "states_at_the_fermi_level_per_eV_per_atom_of_its_element": {"Zr 4d": 0.68, "Mo 4d": 0.49, "Bi 6s": 0.005, "Bi 6p": 0.073}}, "ground_state": {"method": "r²SCAN", "program": "our DFT code", "energy_above_hull_meV_per_atom": 14, "magnetic_order": "none"}, "notes_on_the_results": {"notes": ["Within 1.5 eV of the Fermi level the density of states, per eV and atom and averaged over about 0.1 eV, is highest (1.37) at −0.90 eV. It stays above half of that from −1.43 to −0.08 eV. Within 1.5 eV of the Fermi level it is lowest (0.53) at +0.10 eV."]}, "run_times": {"this_property": ["Our DFT code, r²SCAN single point with density of states (9 atoms, 250 k-points, 1,800-point k-mesh for the density of states): 37 s on 16 vCPUs (AMD EPYC)."]}}